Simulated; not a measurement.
{"formula": "Pr2(C2O4)3·6H2O", "space_group": "P-1", "property": "orbital make-up of the electronic states", "method": {"name": "r²SCAN+rVV10, with Löwdin's projections of the states", "program": "our DFT code", "known_error": "In our tests on 61 crystals, our DFT code and VASP agreed within 0.05 eV on a centre and 1 point on a share nine times in ten, but another choice of orbitals often changes a share by 10 to 60% of itself, and typically moves a centre by 0.1 eV, or by 0.3 for an early metal's d and 0.7 for a metal's p."}, "notes": ["Our DFT code projects the states on free atoms' orbitals, made orthogonal by Löwdin's method, and our own script averages over energy, so counts and shares are approximate.", "A shell's centre is the mean energy of the middle 80% of its filled states, over all its element's atoms, and its marks are the means around their 10% and 90% points. Its count includes its share of the bonds, so a formally empty shell has one too.", "Energies are from the valence-band top, and states are counted down to −12 eV. A shell may have gaps between its marks, so its centre is a mean and needn't be a level. Weight in a distant band can pull a mark far out, and the centre too.", "The shares of the highest filled and the lowest empty state are means over any states that are degenerate with them. Those within 0.3 eV can differ, since a flatter band nearby can outweigh that state.", "The rest of the states lies in shells that aren't named, such as most elements' outer s, or in no orbital, as between the atoms. Most metals' empty p shells aren't projected on, so their neighbours' counts and shares take in part of that weight.", "The d shell of Pr is wide enough to take in part of the neighbours' states, so its weight in the filled states can be too high.", "The remaining notes are on the crystal's structure and ground state.", "Pr is calculated as trivalent, with its 4f electrons held in the core, so their moment and levels are left out. Its PAW file is pslibrary's, regenerated with an added f projector that was set by agreement with VASP.", "Pr's filled 4f level can really lie above the anions' bands, and narrow the gap greatly.", "The gap in r²SCAN+rVV10 is usually too narrow, unless a real 4f level lies inside it."], "caution": "Some of these results are doubtful; see the notes after them.", "values": {"filled_shells": {"Pr 5d": {"electrons_per_atom": 1.1, "centre_eV": -3.99, "lower_mark_eV": -7.5, "upper_mark_eV": -1.1}, "H 1s": {"electrons_per_atom": 0.4, "centre_eV": -7.08, "lower_mark_eV": -7.9, "upper_mark_eV": -4.1}, "C 2p": {"electrons_per_atom": 1.9, "centre_eV": -6.43, "lower_mark_eV": -10.8, "upper_mark_eV": -2.9}, "O 2p": {"electrons_per_atom": 4.8, "centre_eV": -3.52, "lower_mark_eV": -7.4, "upper_mark_eV": -1.0}}, "shares_within_0.3_eV_of_the_valence_band_top_percent": {"O 2p": 80, "C 2p": 9, "Pr 5d": 1, "H 1s": 1, "the rest": 9}, "shares_within_0.3_eV_of_the_conduction_band_bottom_percent": {"C 2p": 47, "O 2p": 45, "Pr 5d": 3, "H 1s": 1, "the rest": 4}, "shares_of_the_highest_filled_state_percent": {"O 2p": 80, "C 2p": 10, "Pr 5d": 1, "the rest": 9}, "shares_of_the_lowest_empty_state_percent": {"C 2p": 47, "O 2p": 43, "Pr 5d": 5, "H 1s": 1, "the rest": 4}}, "structure": {"cell": {"a": 5.966, "b": 7.54, "c": 8.871, "alpha": 97.94, "beta": 100.02, "gamma": 95.5}, "sites": [["Pr", "2i", 0.006, 0.3135, 0.292], ["H", "2i", 0.04, 0.3585, 0.879], ["H", "2i", 0.21, 0.6874, 0.2166], ["H", "2i", 0.3591, 0.7382, 1.0138], ["H", "2i", 0.3835, 0.9581, 0.2883], ["H", "2i", 0.417, 0.0923, 0.7975], ["H", "2i", 0.4644, 0.6432, 0.8774], ["C", "2i", 0.084, 0.0637, 0.9687], ["C", "2i", 0.121, 0.9801, 0.4861], ["C", "2i", 0.4456, 0.525, 0.5715], ["O", "2i", 0.0642, 0.6128, 0.209], ["O", "2i", 0.1337, 0.2227, 0.0397], ["O", "2i", 0.1554, -0.0003, 0.8508], ["O", "2i", 0.2028, 0.8526, 0.5433], ["O", "2i", 0.2167, 0.0802, 0.4073], ["O", "2i", 0.2312, 0.4873, 0.5541], ["O", "2i", 0.3231, 0.6528, 0.9173], ["O", "2i", 0.4229, 0.4011, 0.3065], ["O", "2i", 0.4228, 0.8714, 0.2067]], "relaxed_in": "r²SCAN+rVV10", "starting_structure": "a measured one from the Crystallography Open Database"}, "ground_state": {"method": "r²SCAN+rVV10", "program": "our DFT code", "energy_above_hull_meV_per_atom": 32, "magnetic_order_without_4f_moments": "none"}, "notes_on_the_results": {"notes": ["What a shell has below the lowest energy that is counted, as in the 2s bands of N, O and F, is left out, so its count can be short. That limit may run through a band here, so the marks and centres of C 2p may depend on it."]}, "run_times": {"this_property": ["Our DFT code, r²SCAN+rVV10 single point with density of states (38 atoms, 60 k-points, 560-point k-mesh for the density of states): 93 s on 16 vCPUs (AMD EPYC)."]}}